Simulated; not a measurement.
{"formula": "RuSe2", "space_group": "Pa-3", "property": "the band gap in LAK, TASK, mTASK or HLE17, semilocal stand-ins for a hybrid", "method": {"name": "a meta-GGA made for gaps, starting from the crystal as relaxed in r²SCAN", "program": "VASP 6.6.1", "settings": {"functional": "HLE17"}, "run_in": "HLE17", "in_general": "Each meta-GGA is self-consistent on the ground state's structure and magnetic order, without spin–orbit coupling. In our tests against measured gaps, mean errors for s–p semiconductors and wide-gap insulators were: TASK +0.1 and −0.5 eV, mTASK +0.4 and +0.5, LAK −0.2 and −2.4, HLE17 −0.3 and −1.7, and r²SCAN −0.6 and −2.5. All were low for oxides with empty d shells, and TASK averaged −0.7 in oxides and fluorides. VASP gives the levels, and our own scripts find the band edges. Any check in GPAW calls Libxc through a wrapper of our own for LAK and HLE17, and makes some of its PAW files afresh.", "caveats": ["HLE17's authors scaled its exchange and correlation empirically, partly to match semiconductors' measured band gaps, and this crystal may have been among those used."]}, "values": {"band_gap_in_HLE17_in_eV": 0.75, "excess_of_the_least_direct_gap_over_the_band_gap_in_HLE17_in_eV": 0.25}, "structure": {"cell": {"a": 5.971}, "sites": [["Ru", "4a", 0, 0, 0], ["Se", "8c", 0.3803, 0.3803, 0.3803]], "relaxed_in": "r²SCAN", "starting_structure": "a measured one from the Crystallography Open Database"}, "notes_on_the_results": {"notes": ["Band gap in HLE17, by VASP, on the structure that r²SCAN gave: 0.75 eV, indirect, from a point near k = (0.41, 0, 0) to Γ. The least direct gap is 1.00 eV, at Γ. Here k is in the reciprocal axes of the conventional cell.", "Band gap in r²SCAN itself, by our DFT code in the ground state: 0.50 eV, indirect, from a point near k = (0.41, 0, 0) to Γ."]}, "run_times": {"this_calculation": ["VASP, HLE17 ground state and band-edge search (12 atoms, 5×5×5 k-mesh): 3.5 min on 16 vCPUs (Intel Xeon)."]}}